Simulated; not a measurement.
{"formula": "Ca6Pt3Ag", "space_group": "P2_1/m", "property": "orbital make-up of the electronic states", "method": {"name": "r²SCAN, with Löwdin's projections of the states", "program": "our DFT code", "known_error": "In our tests on 61 crystals, our DFT code and VASP agreed within 0.05 eV on a centre and 1 point on a share nine times in ten, but another choice of orbitals often changes a share by 10 to 60% of itself, and typically moves a centre by 0.1 eV, or by 0.3 for an early metal's d and 0.7 for a metal's p."}, "notes": ["Our DFT code projects the states on free atoms' orbitals, made orthogonal by Löwdin's method, and our own script averages over energy, so counts and shares are approximate.", "A shell's centre is the mean energy of the middle 80% of its filled states, over all its element's atoms, and its marks are the means around their 10% and 90% points. Its count includes its share of the bonds, so a formally empty shell has one too.", "Energies are from the Fermi level, and states are counted down to −12 eV. A shell may have gaps between its marks, so its centre is a mean and needn't be a level. Weight in a distant band can pull a mark far out, and the centre too.", "Densities of states are of both spins, and are converged to about 5%, except beside narrow peaks and in dips. Those at the Fermi level are averaged over about 0.1 eV, so beside a steep edge they take in its tail.", "The empty d shell of Ca is projected on for the shares, and not for the counts.", "The d shell of Ca is wide enough to take in part of the neighbours' states, so its weight at the Fermi level can be too high.", "These states are calculated without spin–orbit coupling, which would split Pt 5d."], "caution": "Some of these results are doubtful; see the notes after them.", "values": {"filled_shells": {"Pt 5d": {"electrons_per_atom": 9.5, "centre_eV": -2.91, "lower_mark_eV": -3.5, "upper_mark_eV": -2.1}, "Ag 4d": {"electrons_per_atom": 9.9, "centre_eV": -5.27, "lower_mark_eV": -5.4, "upper_mark_eV": -4.9}}, "states_at_the_fermi_level_per_eV_per_atom": 0.47, "mean_states_per_eV_per_atom_in_ranges_from_the_fermi_level": {"−1.5 to 0 eV": 0.33, "−0.3 to 0 eV": 0.39, "0 to 0.3 eV": 0.5, "0 to 1.5 eV": 0.63}, "shares_at_the_fermi_level_percent": {"Ca 3d": 46, "Pt 5d": 6, "Ag 4d": 1, "the rest": 47}, "states_at_the_fermi_level_per_eV_per_atom_of_its_element": {"Ca 3d": 0.36, "Pt 5d": 0.095, "Ag 4d": 0.031}}, "structure": {"cell": {"a": 10.565, "b": 4.364, "c": 12.549, "beta": 110.74}, "sites": [["Ca", "2e", 0.0265, 0.25, 0.3939], ["Ca", "2e", 0.0795, 0.25, 0.9156], ["Ca", "2e", 0.3853, 0.25, 0.5703], ["Ca", "2e", 0.6592, 0.25, 0.9059], ["Ca", "2e", 0.6602, 0.25, 0.1949], ["Ca", "2e", 0.7664, 0.25, 0.6776], ["Pt", "2e", 0.1259, 0.25, 0.1697], ["Pt", "2e", 0.4039, 0.25, 0.9689], ["Pt", "2e", 0.7987, 0.25, 0.4629], ["Ag", "2e", 0.412, 0.25, 0.2887]], "relaxed_in": "r²SCAN", "starting_structure": "a calculated one from the Alexandria database"}, "ground_state": {"method": "r²SCAN", "program": "our DFT code", "energy_above_hull_meV_per_atom": 86, "magnetic_order": "none"}, "notes_on_the_results": {"notes": ["Within 1.5 eV of the Fermi level the density of states, per eV and atom and averaged over about 0.1 eV, is highest (0.89) at the upper end of that range. Within 1.5 eV of the Fermi level it is lowest (0.17) at −1.40 eV.", "The rest of the states lies in shells that aren't named, such as most elements' outer s, or in no orbital, as between the atoms. At the Fermi level it is so large that the named shells are a poor description. Most metals' empty p shells aren't projected on, so their neighbours' counts and shares take in part of that weight."]}, "run_times": {"this_property": ["Our DFT code, r²SCAN single point with density of states, 2 runs (20 atoms, 96 k-points, 630-point k-mesh for the density of states): 91 s to 2.3 min each on 16 vCPUs.", "Of these, the runs added for the analysis of the shells (methods run: r²SCAN) used 24 vCPU-minutes.", "Of these, the runs added for the analysis of the Fermi level (methods run: r²SCAN) used 36 vCPU-minutes.", "A calculation may also rest on runs that weren't added for it."]}}